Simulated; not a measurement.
{"formula": "ZnV3O(PO4)3", "space_group": "P2_1", "property": "relaxed structure and formation energy", "method": {"name": "r²SCAN+U (U = 1 eV on V)", "program": "dft", "known_error": "On oxides and halides with a U in our tests, it missed measured formation enthalpies by 0.03 eV per atom and volumes by 1% on average. Its competing phases and elements may have used any of our builds. Put on one zero, their energies agreed within 0.13 meV per atom in nine of ten, but about one magnetic run in fifty ended in another state."}, "notes": ["A learned potential took the relaxation's first steps, and DFT finished it. No distortion of lower symmetry was looked for, except any that an order of spins or orbitals brings, so the crystal may be unstable against one.", "The hull is built from a list of measured and predicted phases of these elements, in the same method. Most of those were relaxed by a learned potential and then loosely by DFT, which in a few left the potential's cell as it was.", "The energies of the metals with a U, and of O₂, F₂ and Cl₂, each have a shift that is fitted to measured formation enthalpies.", "A label such as V1 counts that element's sites, in the structure's order.", "The formation energy is relative to hcp Zn, V's fitted energy, black P (measured enthalpies usually start from red P or else from white P, which lies higher) and O₂'s fitted energy.", "In our tests on oxides, the gap in r²SCAN with a U missed measured ones by 0.5 eV on average, and was about as often too wide as too narrow.", "r²SCAN+U can choose the wrong magnetic order, or give one to a crystal that really has none.", "With a U, an order of the d orbitals can distort a crystal far more than it really does."], "caution": "Some of these results are doubtful; see the notes after them.", "values": {"formation_energy_eV_per_atom": -2.43, "energy_above_hull_meV_per_atom": 68, "band_gap_eV": 0.85, "gap_is_direct": true, "least_direct_gap_eV": 0.85, "density_g_per_cm3": 3.58, "volume_Å3_per_atom": 12.04, "magnetic_order": "ferromagnetic", "kind_of_order_is_decided_in_this_method": false, "net_moment_μB_per_formula_unit": 6.0, "dimensions_of_bonding": 3, "is_polar": true, "nearest_neighbours_Å": {"P–O": 1.49, "V–O": 1.89, "Zn–O": 1.95}, "neighbours": {"Zn": "5 O at 1.95 to 2.33 Å", "V1": "6 O at 1.91 to 2.10 Å [VO₆ octahedron, uneven bonds, angles 69 to 113°]", "V2": "5 O at 1.89 to 2.06 Å [VO₅ square pyramid]", "V3": "6 O at 1.96 to 2.09 Å [VO₆ octahedron, angles 78 to 102°]", "P1, P2 and P3": "4 O at 1.49 to 1.55 Å", "O1, O2 and O3": "1 P at 1.55 Å, 1 Zn at 1.95 to 2.15 Å and 1 V at 1.98 to 2.09 Å", "O4 and O12": "1 P at 1.52 to 1.55 Å and 2 V at 2.05 to 2.10 Å", "O5, O6, O7, O8 and O13": "1 P at 1.49 to 1.54 Å and 1 V at 1.89 to 2.06 Å (P–O–V 136 to 164°)", "O9 and O10": "1 P at 1.54 to 1.55 Å, 1 V at 2.04 to 2.06 Å and 1 Zn at 2.26 to 2.33 Å", "O11": "3 V (1 at 1.92, 1 at 1.96 and 1 at 1.99 Å)"}, "shortest_distances_of_other_pairs_Å": {"V–V": 3.12, "Zn–V": 3.65}, "lowest_mixture_of_other_formulas": [{"formula": "Zn3V4(PO4)6", "space_group": "P-1", "share_of_atoms": 0.463, "formation_energy_eV_per_atom": -2.454, "structure_is_from": "the Materials Project"}, {"formula": "VPO4", "space_group": "Cmcm", "share_of_atoms": 0.45, "formation_energy_eV_per_atom": -2.574, "structure_is_from": "the Materials Project"}, {"formula": "ZnV2O4", "space_group": "I4_1/a", "share_of_atoms": 0.087, "formation_energy_eV_per_atom": -2.34, "structure_is_from": "the Materials Project"}], "energy_above_that_mixture_meV_per_atom": 68}, "structure": {"cell": {"a": 7.328, "b": 6.245, "c": 10.702, "beta": 100.54}, "sites": [["Zn", "2a", 0.1127, 0, 0.1366], ["V", "2a", 0.1361, 0.0035, 0.7988], ["V", "2a", 0.2722, 0.5051, 0.4485], ["V", "2a", 0.4994, 0.2559, 0.0004], ["P", "2a", 0.1946, 0.5052, 0.1253], ["P", "2a", 0.2233, 0.5042, 0.7697], ["P", "2a", 0.2756, 0.0045, 0.5202], ["O", "2a", 0.0041, 0.0005, 0.9562], ["O", "2a", 0.0954, 0.6903, 0.7972], ["O", "2a", 0.0972, 0.3173, 0.7982], ["O", "2a", 0.1536, 0.508, 0.2595], ["O", "2a", 0.1576, 0.0048, 0.624], ["O", "2a", 0.2269, 0.2021, 0.4357], ["O", "2a", 0.2266, 0.8081, 0.4349], ["O", "2a", 0.2764, 0.5046, 0.6416], ["O", "2a", 0.2893, 0.7181, 0.1004], ["O", "2a", 0.2931, 0.2944, 0.1027], ["O", "2a", 0.373, 0.0087, 0.9107], ["O", "2a", 0.3976, 0.5054, 0.8772], ["O", "2a", 0.4828, 0.0047, 0.5825]], "relaxed_in": "r²SCAN+U (U = 1 eV on V)", "before_relaxation": {"source": "a calculated one from the Materials Project", "space_group": "P2_1/m", "cell": {"a": 7.495, "b": 6.328, "c": 10.749, "beta": 99.46}, "sites": [["Zn", "2e", 0.3969, 0.25, 0.8608], ["V", "2a", 0, 0, 0], ["V", "2e", 0.3604, 0.25, 0.2041], ["V", "2e", 0.7759, 0.25, 0.4433], ["P", "2e", 0.222, 0.25, 0.4848], ["P", "2e", 0.6874, 0.25, 0.1218], ["P", "2e", 0.7337, 0.25, 0.7669], ["O", "2e", 0.0225, 0.25, 0.4169], ["O", "2e", 0.1193, 0.25, 0.0918], ["O", "2e", 0.3471, 0.25, 0.3845], ["O", "2e", 0.4912, 0.25, 0.0431], ["O", "2e", 0.6468, 0.25, 0.2571], ["O", "2e", 0.786, 0.25, 0.6379], ["O", "2e", 0.9037, 0.25, 0.8732], ["O", "4f", 0.2173, 0.5396, 0.9033], ["O", "4f", 0.2643, 0.0547, 0.5712], ["O", "4f", 0.3929, 0.5638, 0.2048]]}}, "notes_on_the_results": {"notes": ["The crystal's relaxation began in space group P2_1/m with 40 atoms in the primitive cell, and didn't keep that symmetry.", "Through its 5 O, Zn shares an edge with 1 P, and corners with 5 V and 3 P. Through its 6 O, V1 shares an edge with 1 P, and corners with 3 Zn, 3 V (V–O–V 121 to 128°) and 3 P. Through its 5 O, V2 shares corners with 1 V (V–O–V 121°) and 5 P. Through its 6 O, V3 shares edges with 2 V, and corners with 2 Zn, 2 V (V–O–V 125 to 128°) and 4 P. Through its 4 O, P1 shares an edge with 1 V, and corners with 3 Zn and 3 V. Through its 4 O, P2 shares an edge with 1 Zn, and corners with 5 V. Through its 4 O, P3 shares corners with 4 V.", "No other structure of this formula was found to lie lower.", "The magnetic order is undecided, since the lowest states are too close to rank with confidence.", "The gap depends on the order: in r²SCAN+U and on the same k-points, another state, with opposed spins and no net moment, has a gap that is 0.05 eV wider.", "Occupations of the d shells' natural orbitals, out of 1 for each spin, with U = 1 eV on V: V3, majority 0.99 × 2, 0.28, 0.20, 0.18 and minority 0.21, 0.16, 0.09, 0.06, 0.05; V1, majority 0.98, 0.95, 0.25, 0.23, 0.15 and minority 0.20 × 2, 0.11, 0.08, 0.06; V2, majority 0.99, 0.98, 0.25, 0.17, 0.16 and minority 0.21, 0.15, 0.12, 0.06 × 2.", "The electrons with a U may settle in several states, and this is the lowest that a search found in this cell. The orbitals with a U have less symmetry than the starting structure, and the atoms were free to follow.", "The band gap is direct, at the zone-boundary point k = (0.5, 0, −0.5). Both edges of the gap belong to the majority spin. The conduction bands are as low at the zone-boundary point k = (0.5, 0, 0), to within 0.01 eV. Here k is in the reciprocal axes of the conventional cell."]}, "run_times": {"relaxation_and_ground_state": ["The learned potential PET-OMat, first guess at the structure, which DFT may not use (40 atoms): 18 s on 4 vCPUs (AMD EPYC).", "r²SCAN+U single point, 4 runs (40 atoms, spin-polarised): from 52 s (12 k-points, light settings) to 2.9 min (96 k-points) on 4 vCPUs, summing to 6.3 min.", "r²SCAN+U single point, 3 runs (40 atoms, spin-polarised): from 27 s to 40 s (both of those: 24 k-points) on 16 vCPUs (AMD EPYC), summing to 95 s.", "r²SCAN+U search for the lowest filling of the orbitals, 2 runs (40 atoms, 9 k-points, spin-polarised, light settings): 28 s to 4.0 min each on 16 vCPUs (AMD EPYC).", "r²SCAN+U search for the lowest filling of the orbitals (40 atoms, 9 k-points, spin-polarised, light settings): 10 min on 4 vCPUs (Intel Xeon).", "r²SCAN+U relaxation, 4 runs (spin-polarised): from 5 s (40 atoms, 40 k-points, 2 steps) to 10 s (80 atoms, 40 k-points, 3 steps) on one H100 GPU, summing to 30 s.", "r²SCAN+U relaxation (40 atoms, 40 k-points, spin-polarised, 5 steps): 2.0 min on 16 vCPUs (AMD EPYC).", "r²SCAN+U single point, 50 runs: from 18 s (40 atoms, 40 k-points, light settings) to 77 s (40 atoms, 80 k-points, spin-polarised) on 16 vCPUs (AMD EPYC), summing to 41 min.", "r²SCAN+U relaxation, 3 runs (40 atoms, spin-polarised): from 2.7 min (80 k-points, 3 steps) to 4.9 min (40 k-points, 18 steps) on 16 vCPUs (AMD EPYC), summing to 10 min.", "r²SCAN+U single point with band energies, 2 runs (40 atoms, 80 k-points, spin-polarised): 61 s (bands at 20 k-points) and 2.9 min (bands at 100 k-points) on 16 vCPUs (AMD EPYC).", "Together these used 18 vCPU-hours and 30 s of an H100."]}}